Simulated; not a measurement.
{"material": "amorphous SiO₂/largely crystalline HfO₂ with an oxide layer of 75% Ba and 25% La", "family": "dipole layers between amorphous silica and largely crystalline hafnia", "design": {"dopant": "Ba", "codopant": "La", "share": 25}, "added_cations_1e14_per_cm2": {"Ba": 5.44, "La": 1.81}, "method": "Learned potentials made this structure. NEP89 quenched the two films, and PET-MAD relaxed them, and then, with every mass set to 25 u, melted the middle of the stack at 5000 K, held it at 3200 K for 4.5 ps, cooled it to 1400 K in 9 ps and then to 100 K, and relaxed it. r²SCAN at 500 eV (PAW, Γ point, dipole correction) then relaxed it for up to 12 steps, towards 0.12 eV/Å. Atoms tagged 0 stayed where the potentials put them, and those tagged 2 moved as one body. The undoped stacks' and crystalline oxides' values were calculated beforehand in the DFT code, with the same PAW files. A threshold shift is the vacuum step of a blank, which is the same stack with a layer of HfO₂, less this stack's.", "check_against_measurements": "This method missed its check: for six elements, differences between mean shifts were 0.32 V off, where 0.25 was allowed and predicting no change gives 0.44. That supports a large change's direction, and not its size. The other quantities are unchecked. No measured shift was compared for Ba.", "limits": "There is no silicon channel, gate metal or fixed charge, and the layer was put at the interface by hand. The potentials have no explicit long-range electrostatics. PET-MAD's energies favour large dipoles more than r²SCAN's do, so it probably exaggerates differences between layers. The slab's free faces can set its gap. The melt's height is fixed by an assumed volume for each oxide, which the added thickness mostly repeats.", "note": "This is one small glass. Its step scatters from glass to glass by 0.6 to 1.2 V, depending on the layer, so only the mean of many is a prediction. A state's shares are as the DFT code divides it among the atoms, and another division would give other shares.", "zero_of_the_shifts": "The blank only adds HfO₂ to HfO₂, which should shift nothing, yet its vacuum step lies 0.26 ± 0.05 V from that of the stack with no layer, for an unknown cause. So the zero of these shifts is unsure by about that much, and those from the blank were mostly more negative than the measured ones.", "threshold_shift_of_all_cells_V": {"mean": -1.266, "standard_error": 0.076, "cells": 128, "mean_from_the_stack_with_no_layer": -1.001}, "r2SCAN": {"vacuum_step_hafnia_less_silica_eV": 0.004, "slab_gap_eV": 3.372, "highest_filled_state_shares": {"Si": 0.05, "O": 0.93, "Hf": 0.0, "La": 0.0, "Ba": 0.02}, "lowest_empty_state_shares": {"Si": 0.04, "O": 0.52, "Hf": 0.11, "La": 0.01, "Ba": 0.32}, "threshold_shift_V": -1.244, "largest_force_left_eV_per_angstrom": 0.118, "dopants": {"Ba": {"effective_coordination_number": 4.65, "oxygen_bond_angstrom": 2.624, "share_of_its_oxygens_on_Si": 0.67, "share_of_its_oxygens_on_Hf": 0.38}, "La": {"effective_coordination_number": 4.86, "oxygen_bond_angstrom": 2.365, "share_of_its_oxygens_on_Si": 0.5, "share_of_its_oxygens_on_Hf": 0.5}}, "Si_O_Si_bridges": 42, "oxygens_on_one_Si": 12, "O_O_bonds": 0}, "structure_from_the_learned_potentials": {"cell_angstrom": [10.5, 10.5, 30.0], "elements": "Si Si O O O O Si Si O Si Si Si O O Si O O O O O Si Si Si O Si Si O O Si Si O Si O O O O O Si Si O O O O O O O O O O O Si O Si O O O Si O O O Si O O O O O O O O Si Si O O O O O Hf Hf Hf O O O Hf O O O O O Hf O Hf O Hf O O O O Hf O O Hf O Hf Hf Hf O O Hf Hf O Hf O O O O O Hf O O O O O Hf Hf Hf O Hf O Hf O O O O O O Hf O O O O O Hf O Hf La Ba O La Ba O O Ba O O O Ba O Ba O O Ba", "tags": "11101110100010000010101010011111000100001110011001001010010111100110010111211111121212222121212112221222111211222212111221212112221111222222112111111111111111111", "positions_angstrom": [[2.467, 0.89, 12.55], [8.113, 1.07, 9.438], [1.648, 5.517, 9.601], [2.651, 1.291, 7.449], [6.969, 10.027, 17.101], [9.772, 7.379, 12.985], [6.324, 1.025, 17.179], [8.625, 1.405, 6.339], [7.338, 8.612, 12.986], [2.862, 2.906, 7.379], [1.826, 6.92, 8.732], [10.411, 3.842, 6.29], [5.244, 1.523, 16.133], [6.499, 3.457, 7.613], [7.624, 4.631, 7.657], [4.256, 3.054, 6.458], [7.015, 5.874, 6.833], [8.949, 10.359, 5.917], [5.909, 1.063, 18.783], [7.37, 8.236, 5.791], [9.927, 0.847, 12.044], [3.783, 0.12, 7.486], [2.821, 4.55, 10.059], [3.461, 9.398, 6.455], [8.939, 8.649, 13.512], [7.291, 8.768, 8.997], [8.755, 1.414, 7.983], [2.39, 10.237, 13.665], [8.505, 3.418, 13.196], [7.504, 3.909, 10.497], [9.648, 9.977, 12.857], [6.438, 8.241, 11.688], [2.096, 7.242, 5.586], [6.136, 8.044, 8.107], [7.091, 1.838, 5.853], [3.258, 8.436, 11.138], [9.135, 4.276, 7.202], [0.604, 6.722, 6.073], [6.324, 7.329, 6.644], [3.176, 3.6, 8.838], [2.881, 2.306, 13.368], [6.992, 3.075, 13.556], [7.363, 2.391, 9.996], [7.843, 4.937, 9.22], [9.776, 2.42, 5.708], [7.49, 7.972, 10.409], [1.136, 7.968, 9.695], [1.421, 3.504, 6.873], [3.222, 7.095, 7.909], [8.65, 4.128, 11.639], [3.409, 7.758, 6.431], [8.639, 8.682, 8.038], [5.048, 5.399, 11.673], [4.869, 7.239, 5.922], [5.535, 9.437, 11.126], [10.0, 7.893, 5.808], [8.78, 8.806, 6.39], [3.529, 0.612, 11.35], [7.026, 10.352, 9.245], [6.136, 4.379, 11.13], [2.769, 3.896, 12.925], [5.684, 6.84, 12.08], [2.278, 3.793, 11.372], [5.224, 0.85, 7.262], [3.758, 9.966, 8.947], [9.392, 2.043, 12.995], [4.029, 5.559, 10.434], [0.204, 5.249, 5.453], [0.657, 6.54, 7.691], [3.96, 9.718, 10.581], [5.748, 2.313, 6.741], [9.219, 0.726, 10.574], [0.886, 4.333, 18.953], [6.155, 2.53, 20.879], [7.867, 2.546, 24.542], [7.521, 2.161, 17.134], [7.462, 5.995, 18.997], [4.751, 4.346, 20.332], [4.76, 7.77, 20.356], [9.021, 4.333, 14.421], [0.694, 0.521, 18.747], [2.617, 6.051, 24.535], [9.979, 7.762, 20.418], [10.309, 2.549, 24.485], [8.917, 2.542, 20.727], [7.869, 6.045, 24.537], [2.611, 9.55, 24.539], [10.263, 7.802, 22.528], [9.014, 7.798, 24.114], [1.846, 6.126, 17.015], [6.427, 9.546, 23.014], [0.921, 2.441, 20.764], [9.015, 0.795, 24.117], [0.896, 6.086, 20.843], [7.54, 4.293, 22.725], [8.504, 0.739, 18.99], [6.101, 7.766, 18.802], [3.761, 0.798, 24.115], [5.013, 0.796, 22.53], [7.542, 0.794, 22.728], [2.13, 2.614, 19.004], [5.014, 7.796, 22.528], [3.761, 7.799, 24.112], [3.763, 4.298, 24.116], [10.008, 0.761, 20.428], [3.632, 9.557, 20.77], [3.632, 2.587, 20.51], [1.178, 6.051, 23.008], [7.443, 9.435, 19.223], [3.25, 0.684, 18.819], [6.427, 6.045, 23.013], [7.541, 7.798, 22.726], [5.013, 4.297, 22.532], [10.264, 0.798, 22.529], [1.979, 2.513, 16.989], [10.31, 6.05, 24.482], [2.093, 6.134, 19.034], [8.621, 7.861, 18.78], [3.381, 4.322, 18.67], [2.291, 7.802, 22.72], [2.292, 0.801, 22.723], [3.354, 7.943, 18.797], [6.426, 2.544, 23.015], [7.49, 2.628, 19.302], [1.175, 9.551, 23.009], [8.665, 4.225, 18.851], [4.659, 0.842, 20.426], [10.305, 9.551, 24.484], [1.178, 2.55, 23.011], [2.616, 2.55, 24.54], [8.872, 6.04, 20.539], [0.897, 9.577, 20.939], [6.145, 9.592, 20.773], [6.146, 6.054, 20.798], [5.052, 9.546, 24.482], [9.014, 4.295, 24.112], [5.058, 2.546, 24.488], [5.06, 6.05, 24.488], [7.862, 9.547, 24.547], [2.292, 4.3, 22.725], [3.618, 6.066, 20.502], [10.04, 4.304, 20.413], [10.264, 4.296, 22.526], [2.146, 9.516, 19.379], [3.045, 4.5, 16.14], [3.025, 0.574, 16.006], [6.147, 4.264, 18.862], [6.777, 3.98, 15.684], [9.54, 0.453, 16.567], [4.231, 4.691, 12.88], [8.88, 9.491, 20.713], [6.205, 7.705, 16.01], [7.659, 5.942, 16.946], [8.925, 8.736, 15.121], [0.838, 7.894, 18.934], [1.926, 7.761, 12.854], [5.063, 5.396, 15.727], [9.776, 6.534, 10.475], [1.006, 1.071, 11.835], [1.911, 4.766, 13.946], [10.007, 6.234, 15.817]]}, "structure_after_r2SCAN": {"cell_angstrom": [10.5, 10.5, 30.0], "elements": "Si Si O O O O Si Si O Si Si Si O O Si O O O O O Si Si Si O Si Si O O Si Si O Si O O O O O Si Si O O O O O O O O O O O Si O Si O O O Si O O O Si O O O O O O O O Si Si O O O O O Hf Hf Hf O O O Hf O O O O O Hf O Hf O Hf O O O O Hf O O Hf O Hf Hf Hf O O Hf Hf O Hf O O O O O Hf O O O O O Hf Hf Hf O Hf O Hf O O O O O O Hf O O O O O Hf O Hf La Ba O La Ba O O Ba O O O Ba O Ba O O Ba", "tags": "11101110100010000010101010011111000100001110011001001010010111100110010111211111121212222121212112221222111211222212111221212112221111222222112111111111111111111", "positions_angstrom": [[2.478, 0.792, 12.498], [8.104, 1.078, 9.435], [1.662, 5.531, 9.61], [2.651, 1.291, 7.449], [6.964, 10.38, 16.712], [9.865, 7.482, 12.888], [6.358, 1.385, 16.841], [8.625, 1.405, 6.339], [7.358, 8.551, 12.946], [2.862, 2.906, 7.379], [1.826, 6.92, 8.732], [10.411, 3.842, 6.29], [5.25, 1.977, 15.867], [6.499, 3.457, 7.613], [7.624, 4.631, 7.657], [4.256, 3.054, 6.458], [7.015, 5.874, 6.833], [8.949, 10.359, 5.917], [5.955, 1.39, 18.442], [7.37, 8.236, 5.791], [9.978, 0.871, 11.991], [3.783, 0.12, 7.486], [2.812, 4.538, 10.057], [3.461, 9.398, 6.455], [8.966, 8.684, 13.459], [7.291, 8.768, 8.997], [8.755, 1.414, 7.983], [2.414, 10.16, 13.633], [8.669, 3.462, 13.101], [7.541, 3.9, 10.486], [9.536, 10.097, 12.868], [6.435, 8.174, 11.668], [2.096, 7.242, 5.586], [6.136, 8.044, 8.107], [7.091, 1.838, 5.853], [3.25, 8.388, 11.125], [9.135, 4.276, 7.202], [0.604, 6.722, 6.073], [6.324, 7.329, 6.644], [3.176, 3.6, 8.838], [2.81, 2.228, 13.305], [7.173, 3.032, 13.416], [7.338, 2.393, 9.975], [7.843, 4.937, 9.22], [9.776, 2.42, 5.708], [7.486, 7.931, 10.385], [1.144, 7.999, 9.657], [1.421, 3.504, 6.873], [3.222, 7.095, 7.909], [8.767, 4.123, 11.526], [3.409, 7.758, 6.431], [8.639, 8.682, 8.038], [5.055, 5.334, 11.698], [4.869, 7.239, 5.922], [5.536, 9.362, 11.092], [10.0, 7.893, 5.808], [8.78, 8.806, 6.39], [3.594, 0.563, 11.346], [7.026, 10.352, 9.245], [6.206, 4.402, 11.149], [2.734, 3.808, 12.853], [5.669, 6.793, 12.098], [2.247, 3.713, 11.307], [5.224, 0.85, 7.262], [3.758, 9.966, 8.947], [9.659, 2.152, 12.939], [4.032, 5.511, 10.466], [0.204, 5.249, 5.453], [0.657, 6.54, 7.691], [3.963, 9.664, 10.568], [5.748, 2.313, 6.741], [9.233, 0.765, 10.545], [0.931, 4.661, 18.555], [6.204, 2.84, 20.529], [7.907, 2.851, 24.184], [7.592, 2.476, 16.802], [7.491, 6.304, 18.689], [4.811, 4.643, 19.997], [4.805, 8.094, 20.013], [9.111, 4.484, 14.258], [0.737, 0.789, 18.382], [2.657, 6.355, 24.177], [10.024, 8.063, 20.059], [10.349, 2.853, 24.127], [8.972, 2.847, 20.373], [7.909, 6.349, 24.179], [2.65, 9.854, 24.181], [10.302, 8.106, 22.17], [9.054, 8.102, 23.756], [2.037, 6.461, 16.656], [6.467, 9.85, 22.656], [0.963, 2.75, 20.392], [9.054, 1.1, 23.759], [0.948, 6.382, 20.482], [7.58, 4.597, 22.367], [8.551, 1.041, 18.634], [6.153, 8.078, 18.466], [3.801, 1.102, 23.757], [5.053, 1.1, 22.172], [7.582, 1.098, 22.37], [2.194, 2.923, 18.685], [5.053, 8.1, 22.17], [3.801, 8.103, 23.754], [3.803, 4.602, 23.758], [10.048, 1.059, 20.064], [3.662, 9.856, 20.441], [3.68, 2.896, 20.188], [1.217, 6.355, 22.65], [7.492, 9.743, 18.871], [3.295, 0.994, 18.523], [6.467, 6.349, 22.655], [7.581, 8.102, 22.368], [5.053, 4.601, 22.174], [10.304, 1.102, 22.171], [2.088, 2.779, 16.686], [10.35, 6.354, 24.124], [2.176, 6.447, 18.698], [8.667, 8.156, 18.428], [3.44, 4.621, 18.354], [2.331, 8.106, 22.362], [2.332, 1.105, 22.365], [3.415, 8.266, 18.453], [6.466, 2.848, 22.657], [7.547, 2.938, 18.959], [1.214, 9.855, 22.651], [8.725, 4.542, 18.501], [4.707, 1.146, 20.089], [10.345, 9.855, 24.126], [1.218, 2.854, 22.653], [2.656, 2.854, 24.182], [8.921, 6.344, 20.202], [0.922, 9.869, 20.583], [6.183, 9.909, 20.41], [6.192, 6.355, 20.449], [5.092, 9.85, 24.124], [9.054, 4.599, 23.754], [5.098, 2.85, 24.13], [5.1, 6.354, 24.13], [7.902, 9.851, 24.189], [2.332, 4.604, 22.367], [3.676, 6.379, 20.155], [10.099, 4.614, 20.05], [10.304, 4.6, 22.168], [2.183, 9.814, 19.049], [3.206, 4.747, 15.893], [3.117, 0.765, 15.845], [6.192, 4.56, 18.512], [6.804, 4.287, 15.393], [9.559, 0.712, 16.174], [4.253, 4.505, 12.838], [8.91, 9.79, 20.353], [6.242, 8.015, 15.706], [7.644, 6.209, 16.649], [8.955, 8.766, 15.056], [0.888, 8.173, 18.571], [2.014, 7.662, 12.936], [5.128, 5.767, 15.293], [9.789, 6.561, 10.469], [1.058, 0.898, 11.71], [1.899, 4.774, 13.794], [10.066, 6.325, 15.809]]}, "run_times": ["melt and quench of 2 cells with the learned potential PET-MAD, 64 runs (161 atoms): 2,527 to 5,559 s each on 4 vCPUs (AMD EPYC, Intel Xeon).", "r²SCAN relaxation, 128 runs (161 atoms): 138 to 1,475 s each on 16 vCPUs (AMD EPYC, Intel Xeon).", "HSE06 single point, 4 runs (161 atoms): 414 to 770 s each on 16 vCPUs (AMD EPYC, Intel Xeon)."]}